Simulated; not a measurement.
{"formula": "WFeRhPt", "space_group": "I-4m2", "property": "magnetocrystalline anisotropy and orbital moments", "method": {"name": "r²SCAN with spin–orbit coupling, in the projected form, by second variation, summed by tetrahedra", "program": "dft", "known_error": "On 20 ferromagnetic metals in our tests, given their measured structures and orders, it had the measured easy direction for 16 and the anisotropy constant within a factor of two for 10, but another order can reverse its sign. r²SCAN has no unique form for spins that can tilt. On 60 random magnets with small cells, in the DFT code but with smearing, older PAW data and coarser k-meshes, the spin–orbit part in its multicollinear form, which we trust less, differed from the projected form's by a median of 21%, and had the other sign for 6. In the projected form, second variation came within 10% of self-consistent runs for 56 of the 58 of those that had both."}, "notes": ["The anisotropy field is 2K/M, the magnetic hardness is √(K/μ₀M²), and the bound on the energy product is for a coercivity as large as that field.", "With so heavy an element, second variation can be a third off a self-consistent result.", "The anisotropy is for 0 K, and includes the dipolar energy. We haven't tested the orbital moments against measurements.", "The remaining notes are on the crystal's structure and ground state.", "r²SCAN puts the magnetic metals Cr, Fe and Co too low in energy beside many of their compounds, so one that has been made can seem unstable, most of all where that element is among its competing phases.", "r²SCAN can give a metal moments that are too large, or that the real one lacks, and can choose the wrong order."], "structure": {"cell": {"a": 3.833, "c": 7.676}, "sites": [["W", "2a", 0, 0, 0], ["Fe", "2b", 0, 0, 0.5], ["Rh", "2c", 0, 0.5, 0.25], ["Pt", "2d", 0, 0.5, 0.75]], "relaxed_in": "r²SCAN", "starting_structure": "a calculated one from the Alexandria database"}, "values": {"anisotropy_constant_MJ_per_m3": 7.54, "anisotropy_energy_meV_per_magnetic_atom": 2.7, "easy_axis": "c", "direction_is_clear_of_the_k_point_error": true, "anisotropy_field_T": 35, "magnetic_hardness_parameter": 5.72, "bound_on_the_energy_product_kJ_per_m3": 58, "spin_magnetisation_T": 0.54, "orbital_moments_μB": {"spins along c": {"W": 0.035, "Fe": 0.089, "Rh": -0.006, "Pt": 0.01}, "spins along a": {"W": -0.004, "Fe": 0.075, "Rh": 0.001, "Pt": 0.01}}}, "ground_state": {"method": "r²SCAN", "program": "dft", "energy_above_hull_meV_per_atom": 34, "magnetic_order": "ferromagnetic"}, "notes_on_the_results": {"notes": ["Spin–orbit coupling is added to the collinear state by second variation. In r²SCAN the spin moments within atomic spheres are W −0.37, Fe 2.95, Rh 0.16, Pt 0.06 μB. The magnetic atoms are taken to be those of Fe.", "The easy axis is c. Spins at right angles to it, along a, cost 2.66 meV per magnetic atom more, so K = 7.54 MJ/m³, to within about 0.25 from the k-points and how they are summed.", "In meV per magnetic atom, the energy along a less that along c is made of +2.62 from spin–orbit coupling in second variation with smearing, +0.02 from removing the smearing and +0.01 from the dipolar fields between the atoms (without a sample's shape). Half the change in each element's spin–orbit energy is W +3.05, Fe +0.00, Rh −0.24, Pt −0.13. That splits what two elements cause together equally between them, and would add up to the first part if second order were exact.", "Orbital moments are means over a site's atoms, projected on orthogonalised (Löwdin) atomic orbitals, in second variation, and positive where parallel to the atom's spin.", "The dipolar part is summed over the spin density of the run without spin–orbit coupling. It leaves out each atom's field on itself, taking an atom to be all the points that lie nearest to it.", "In its projected form, r²SCAN sees the spin density only along the direction that is being tested, so a tilt of the spins away from that direction has no exchange field.", "The finest k-mesh has 6,912 points. The directions' energies are summed on it by tetrahedra, which have no smearing but converge more slowly with the k-mesh. The density, the spin and orbital moments and the elements' shares have a Gaussian smearing of 0.1 eV. The PAW data and the cutoff, of 627 eV, are the defaults of the DFT code."]}, "run_times": {"this_property": ["r²SCAN single point (4 atoms, 864 k-points, spin-polarised): 17 s on 4 vCPUs (Intel Xeon).", "NumPy and SciPy, dipolar sum over the spin density: 1 s on 4 vCPUs (Intel Xeon).", "r²SCAN single point with force-theorem magnetic anisotropy, continued from the converged state (4 atoms, 864 k-points, 6,912-point k-mesh for the non-self-consistent bands, spin-polarised): 2.8 min on 4 vCPUs (Intel Xeon).", "Together these used 13 vCPU-minutes."]}}